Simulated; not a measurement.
{"formula": "Y2MgPd3Ge4", "space_group": "P-4m2", "property": "optical response and colour of a metal", "method": {"name": "r²SCAN", "program": "dft", "known_error": "In our tests on 21 metals, its reflectance near 633 nm missed the measured one by 4 percentage points in the median, but by 19 to 28 in copper, TiN and AuAl₂, and in an earlier test by 38 in VN."}, "notes": ["The spectrum is that of independent particles, without local fields or spin–orbit coupling. The free electrons' damping isn't calculated, but taken as 0.1 eV. The transitions between bands are smeared by 0.1 eV, and their lifetimes, which would smooth peaks and dips, are left out.", "A reflectance is a flat surface's at normal incidence, and the colour is that of its mirror reflection in daylight. They and ε are means over polarisations. The film is free-standing and has that mean ε, and the sunlight is AM1.5G. The sphere is far smaller than the wavelength, and a value for a range is a mean over photon energy.", "The lowest plasmon is taken as the first energy at which ε₁ rises through zero with an ε₂ under 2, or under 5 if that zero is sharp. The strongest peak of energy loss can lie far higher. Over 8 eV ε₁ often grazes zero, so the plasmon can be many eV wide, and another zero could have counted. Its energy hasn't been tested against measurement."], "structure": {"cell": {"a": 4.073, "c": 11.27}, "sites": [["Y", "2g", 0, 0.5, 0.2483], ["Mg", "1a", 0, 0, 0], ["Pd", "1b", 0.5, 0.5, 0], ["Pd", "2g", 0, 0.5, 0.6349], ["Ge", "1c", 0.5, 0.5, 0.5], ["Ge", "1d", 0, 0, 0.5], ["Ge", "2g", 0, 0.5, 0.8516]], "relaxed_in": "r²SCAN", "starting_structure": "a calculated one from the Alexandria database"}, "values": {"unscreened_plasma_energy_of_free_electrons_eV": 4.27, "least_unscreened_plasma_energy_over_polarisations_eV": 3.37, "polarisation_of_plasmon_and_onset": "across c", "lowest_plasmon_eV": 15.05, "interband_onset_eV": null, "reflectance_percent": {"450 nm": 46, "550 nm": 49, "633 nm": 51, "650 nm": 52}, "permittivity_at_633_nm": {"ε1": -1.5, "ε2": 15}, "interband_ε2": {"0.5 eV": 68, "0.75 eV": 45, "1 eV": 27, "1.25 eV": 19, "1.5 eV": 17, "2 eV": 15, "3 eV": 11, "5 eV": 8.0}, "plasmonic_quality_−ε1/ε2_at_633_nm": 0.1, "colour_CIELAB": {"L*": 75, "a*": 0, "b*": 3, "C*": 3}, "sunlight_absorbed_by_an_opaque_piece_percent": 43, "daylight_through_a_10_nm_film_percent": 31, "width_of_hyperbolic_range_eV": 0.0, "absorption_of_a_small_sphere_in_water_um2_per_um3": {"400 to 700 nm": 19, "700 to 1350 nm": 7.2}, "mean_interband_ε2_from_800_to_2500_nm": 32}, "ground_state": {"method": "r²SCAN", "program": "dft", "energy_above_hull_meV_per_atom": 40, "magnetic_order": "none"}, "notes_on_the_results": {"notes": ["The free electrons' plasma energy is 4.27 eV (4.7 across c and 3.4 along c). The plasmon is given for light polarised across c, where the crystal conducts best. That polarisation's ε₁ first rises through zero at 3.18 eV, but with an ε₂ of 10 that is too damped to count as a plasmon. The lowest zero that is sharp, or has little loss, is the plasmon at 15.05 eV.", "For light polarised across c, the ε₂ of the transitions between bands is already over 1 at 0.3 eV, the lowest energy that is looked at, so no onset is given. A clear window, in which it stays under 1 just above the plasmon, is looked for only where the plasmon lies under 5 eV.", "At 633 nm, by axis, ε is −3.5 + 16i across c and 2.4 + 13i along c. Depending on the polarisation, it reflects 55% across c and 44% along c, a contrast of 11 points.", "The absorption of a small sphere of it in water has no strong, clear peak between 0.5 and 5 eV, but rises to 57 μm² per μm³ by 5 eV. The sphere's plasmon needs ε₁ near −3.5 and a small ε₂.", "From 1.75 eV to 3.18 eV, ε₁ is negative for one polarisation and positive for another, and that is the widest of several such stretches. But to count as hyperbolic it has to be larger in size than ε₂ in both, and no such range is 0.05 eV wide. Within that stretch it comes nearest at 2.00 eV, where ε is −3.0 + 15i across c and 2.5 + 14i along c."]}, "run_times": {"this_property": ["r²SCAN single point with independent-particle optics (10 atoms, 324 k-points, 162-point k-mesh for the optics, 153 bands, k·p interpolation between the k-points): 1.9 min on 4 vCPUs (AMD EPYC)."]}}